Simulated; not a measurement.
{"formula": "HfNb4Mo5", "space_group": "P4/mmm", "property": "plasma frequency and Fermi velocity", "method": {"name": "r²SCAN", "program": "The DFT code and BoltzTraP2 26.3.1", "known_error": "In our tests on 28 metals, its plasma frequencies missed the measured ones by 13% in the median and were mostly too high, most of all in the magnets Fe and FeSn, at 1.7 and 2.6 times the measured."}, "notes": ["BoltzTraP2 interpolated the bands from 5220 irreducible k-points. The sums over the Fermi surface are at 300 K, without spin–orbit coupling. The plasma frequency is Drude's, unscreened. All electrons are taken to have one mean free path λ, which isn't calculated. Correlations that make electrons heavier are left out."], "structure": {"cell": {"a": 3.232, "c": 16.225}, "sites": [["Hf", "1a", 0, 0, 0], ["Nb", "2g", 0, 0, 0.2027], ["Nb", "2g", 0, 0, 0.4013], ["Mo", "1d", 0.5, 0.5, 0.5], ["Mo", "2h", 0.5, 0.5, 0.1071], ["Mo", "2h", 0.5, 0.5, 0.3027]], "relaxed_in": "r²SCAN", "starting_structure": "a calculated one from the Alexandria database"}, "values": {"plasma_frequency_eV": 6.85, "rms_fermi_velocity_1e5_m_per_s": 6.13, "resistivity_times_mean_free_path_1e-16_ohm_m2": 7.17, "lowest_plasma_frequency_eV": 5.88, "highest_plasma_frequency_eV": 7.29, "resistivity_times_mean_free_path_along_best_axis_1e-16_ohm_m2": 6.33, "resistivity_times_mean_free_path_along_worst_axis_1e-16_ohm_m2": 9.78}, "ground_state": {"method": "r²SCAN", "program": "dft", "energy_above_hull_meV_per_atom": 42, "magnetic_order": "none"}, "notes_on_the_results": {"notes": ["The plasma frequency is 7.29 eV in the ab plane and 5.88 along c, with a root mean square of 6.85. On their own k-mesh, these sums have 0.81 states per eV and atom at the Fermi level.", "The resistivity times λ is 6.33 × 10⁻¹⁶ Ω m² in the ab plane and 9.78 along c, with a harmonic mean of 7.17."]}, "run_times": {"this_property": ["r²SCAN single point with band energies (10 atoms, 288 k-points, bands at 56 k-points): 15 s on 4 vCPUs (AMD EPYC).", "r²SCAN single point with band energies, 14 runs (10 atoms, 288 k-points): from 11 s (bands at 132 k-points) to 36 s (bands at 1,305 k-points) on 16 vCPUs, summing to 5.5 min.", "BoltzTraP2, band interpolation and Boltzmann transport, 5 runs (10 atoms, 15 bands): from 8 s (56 irreducible k-points) to 39 s (1,965 irreducible k-points) on 4 vCPUs (AMD EPYC), summing to 81 s.", "BoltzTraP2, band interpolation and Boltzmann transport (10 atoms, 15 bands, 5,220 irreducible k-points): 2.1 min on 32 vCPUs (Intel Xeon).", "Together these used 2.7 vCPU-hours."]}}